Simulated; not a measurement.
{"molecule": "CHFBr", "what": "The cross section and rate for the ionisation of bromofluoromethyl radical by electrons, with its polarisability, in the gas", "formula": "CHBrF", "about": "Each species is calculated as one molecule in vacuum, in its lowest form found. Molecules are chosen to fill series, and some have never been made.", "series": ["The ions of CFBrX, in the gas", "The ions of CHBrX, in the gas", "The ions of CHFX, in the gas", "The ions of CHₙFBr, in the gas", "The ions of CHFₙBr, in the gas", "The ions of CHFBrₙ, in the gas"], "method": {"structure": "The lowest form found of the neutral, a doublet, from starts that the learned potential OrbMol-v2 proposed. It was relaxed in ωB97X-D3(BJ), in PySCF.", "cross_section": "The binary-encounter-Bethe (BEB) model of Kim and Rudd (Phys. Rev. A 50, 3954), a formula with no fitted constant, on the binding and kinetic energies of Hartree–Fock orbitals from PySCF 2.15.1. Those are in def2-TZVP. The level with the largest share (86%) of the orbital that ωB97X-D3(BJ)'s ion lacks is moved to ωB97M-V's vertical ionisation energy, as is any that lies above that, and the others keep Hartree–Fock's energies, which are often too deep. The rates depend strongly on those levels, so they're rougher than the peak. It's the total over all the ions that a collision gives, but leaves out excitation followed by autoionisation. Orbitals of like energies are listed together. Atoms beyond Ne have that basis uncontracted, and SBKJC core potentials, after Huo and Kim (Chem. Phys. Lett. 319, 576). Ionisation from those cores is left out.", "on_G₀W₀'s_levels": "The same sum, on ωB97X-D3(BJ)'s orbitals in that basis, with their binding energies from PySCF's G₀W₀ (density-fitted, by analytic continuation), and with no level moved. Each estimates a band of the photoelectron spectrum, without spin–orbit coupling, though beyond about 20 eV a real band often breaks up into satellites. Levels that DFT puts deeper than 40 eV only keep DFT's energies, and are marked so. A level's make-up is Löwdin's, in the free atoms' orbitals. Each spin has levels of its own, which only roughly stand for the ion's multiplets.", "dipole_and_polarisability": "ωB97M-V without its VV10 term, in PySCF, with all electrons in x2c-TZVPPall and diffuse functions. The polarisability is the electronic part alone, from the dipole in small static fields."}, "checks_against_measurements": ["On 13 measured peak cross sections of main-group molecules (etchants, CO2 and halides of Si, Ga, Ge and Sn), BEB on Hartree–Fock's levels is off by a mean of 1.54 Å² (20.6%), and it misses the limits that were set beforehand (20% in values, 50% in their differences, and 85% of those with the right sign). Its mean signed error is -9.8%, and its largest is 3.71 Å². Its differences between related molecules are 38% off, and 10 of the 11 that are clearly not zero have the right sign. On those 13, BEB on G₀W₀'s levels is off by 22.7%, and misses the limits too. On 7 more (alcohols, oxides of nitrogen and C2H2), which are too few to judge, the two are off by 12.5% and 20.6%, or 16.1% and 19.5% with a rough value for SiMe4.", "The rates, and the cross sections away from the peak, aren't checked.", "On 240 measured photoelectron bands up to 20 eV, of 50 small closed-shell molecules with no metal (matched in order), G₀W₀ is off by a mean of 0.24 eV (1.6%) and at most 1.0 eV, which passes the limit of 3% that was set beforehand. On 58 measured first bands of closed shells, many with heavy atoms, G₀W₀ is off by a mean of 0.15 eV (1.3%) and at most 0.5 eV, which passes the limit of 3% that was set beforehand. Radicals' aren't checked.", "On 16 measured polarisabilities (of hydrides, halides, three metallocenes and OsO4), ωB97M-V is off by a mean of 0.31 Å³ (3.6%), which passes the limit of 6% that was set beforehand, as do its trends. It had no case like this one, so this counts as unchecked."], "vertical_ionisation_energy_eV": {"ωB97M-V": 8.99, "PBE0-D3(BJ)": 9.13, "r²SCAN-D4": 9.08, "B2GP-PLYP-D3(BJ)": 9.03, "CCSD(T)": 8.99}, "Hartree–Fock_orbitals_[binding_eV,kinetic_eV,electrons]": [[10.3, 34.8, 1, "moved to the ionisation energy"], [11.9, 19.8, 3], [13.5, 34.1, 1], [14.5, 38.8, 1], [15.1, 44.0, 1], [18.4, 70.5, 1], [19.1, 66.3, 2], [20.2, 73.7, 1], [20.3, 63.7, 1], [20.8, 65.4, 1], [23.8, 58.1, 1], [25.1, 50.2, 1], [29.6, 19.1, 1], [30.2, 23.8, 1], [45.0, 100.5, 2], [309.5, 436.2, 2], [716.6, 1013.4, 2]], "BEB_cross_section_Å²": {"10 eV": 0.0823, "12 eV": 0.262, "15 eV": 1.04, "20 eV": 2.37, "30 eV": 4.42, "50 eV": 6.23, "70 eV": 6.68, "100 eV": 6.59, "200 eV": 5.34, "500 eV": 3.2, "1000 eV": 1.96}, "its_peak": {"eV": 78, "Å²": 6.71}, "BEB_rate_coefficient_for_Maxwellian_electrons_m³_per_s": {"kT = 2 eV": {"value": 1.8e-16, "with_the_methods'_highest_and_lowest_ionisation_energies": [1.7e-16, 1.8e-16]}, "kT = 3 eV": {"value": 1.4e-15, "with_the_methods'_highest_and_lowest_ionisation_energies": [1.4e-15, 1.4e-15]}, "kT = 5 eV": {"value": 8.8e-15, "with_the_methods'_highest_and_lowest_ionisation_energies": [8.7e-15, 8.8e-15]}, "kT = 10 eV": {"value": 4.5e-14, "with_the_methods'_highest_and_lowest_ionisation_energies": [4.5e-14, 4.5e-14]}}, "on_G₀W₀'s_levels": {"G₀W₀_levels_[binding_eV,kinetic_eV,electrons,make-up]": [[9.2, 42.8, 1, "49% C 2p, 32% Br 4p"], [11.6, 21.4, 3, "93% Br 4p"], [12.4, 30.9, 1, "68% Br 4p"], [13.7, 52.3, 1, "38% F 2p, 32% Br 4p"], [14.0, 54.5, 1, "41% F 2p, 29% Br 4p"], [16.5, 74.5, 1, "81% F 2p"], [17.3, 62.0, 2, "57% F 2p"], [17.6, 67.7, 1, "69% F 2p"], [18.6, 58.1, 2, "48% F 2p, 29% C 2p"], [21.8, 57.7, 1, "34% F 2p, 24% C 2s"], [22.4, 54.8, 1, "28% F 2p, 26% C 2s"], [26.1, 20.2, 2, "69% Br 4s"], [38.9, 100.2, 2, "78% F 2s"], [283.3, 435.7, 2, "100% C 1s", "DFT's"], [674.9, 1012.8, 2, "100% F 1s", "DFT's"]], "BEB_cross_section_Å²": {"10 eV": 0.0523, "12 eV": 0.255, "15 eV": 1.11, "20 eV": 2.58, "30 eV": 4.84, "50 eV": 6.8, "70 eV": 7.28, "100 eV": 7.16, "200 eV": 5.8, "500 eV": 3.47, "1000 eV": 2.12}, "its_peak": {"eV": 78, "Å²": 7.3}, "BEB_rate_coefficient_for_Maxwellian_electrons_m³_per_s": {"kT = 2 eV": 1.8e-16, "kT = 3 eV": 1.4e-15, "kT = 5 eV": 9.4e-15, "kT = 10 eV": 4.9e-14}, "agreement": "Its first level, at 9.21 eV, is 2% above ωB97M-V's vertical ionisation energy without its spin–orbit shift. Its peak is 9% above that on Hartree–Fock's levels, and its rate at kT = 3 eV is 3% above theirs."}, "in_ωB97M-V": {"dipole_moment_D": 1.09, "mean_polarisability_Å³": 5.46}, "atoms_in_ωB97X-D3(BJ)_Å": "C 0.000 0.000 0.000; H 0.164 -0.629 -0.869; F -0.366 1.246 -0.288; Br -0.880 -0.766 1.450", "run_times": ["ωB97X-D3(BJ) relaxations of a neutral species, with its vibrations, and its single points in four functionals and with spin–orbit coupling, and its ions at that structure, its Hartree–Fock orbitals and its dipole in small fields, in PySCF (4 atoms): 171 s on 4 vCPUs (AMD EPYC).", "ωB97X-D3(BJ) single points of a neutral and its cation, with the neutral's Hartree–Fock orbitals and G0W0 levels, in PySCF (4 atoms): 29 s on 4 vCPUs (Intel Xeon)."]}